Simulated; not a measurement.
{"formula": "Cd4As2Br3", "space_group": "Pa-3", "property": "the band gap in LAK, TASK, mTASK or HLE17, semilocal stand-ins for a hybrid", "method": {"name": "a meta-GGA made for gaps, starting from the crystal as relaxed in r²SCAN+rVV10", "program": "VASP 6.6.1", "settings": {"functional": "LAK"}, "run_in": "LAK", "in_general": "Each meta-GGA is self-consistent on the ground state's structure and magnetic order, without spin–orbit coupling. Against measured gaps, our mean signed errors for s–p semiconductors and for insulators over 4.5 eV were: TASK +0.1 and −0.5 eV, mTASK +0.4 and +0.5, LAK −0.2 and −2.4, HLE17 −0.3 and −1.7, and r²SCAN −0.6 and −2.5. All were low for oxides with empty d shells, and TASK averaged −0.7 in oxides and fluorides. VASP gives the levels, and our own scripts find the band edges. Any check in GPAW calls Libxc through a wrapper of our own for LAK and HLE17, and makes some of its PAW files afresh."}, "structure": {"cell": {"a": 12.62}, "sites": [["Cd", "8c", 0.2186, 0.2186, 0.2186], ["Cd", "24d", 0.0139, 0.7485, 0.4742], ["As", "8c", 0.101, 0.101, 0.101], ["As", "8c", 0.4453, 0.4453, 0.4453], ["Br", "24d", 0.0679, 0.7389, 0.6888]], "relaxed_in": "r²SCAN+rVV10", "starting_structure": "a measured one from the Crystallography Open Database"}, "values": {"band_gap_in_LAK_in_eV": 1.66, "excess_of_the_least_direct_gap_over_the_band_gap_in_LAK_in_eV": 0}, "notes_on_the_results": {"notes": ["Band gap in LAK, by VASP, on the structure that r²SCAN+rVV10 gave: 1.66 eV, direct, at Γ.", "Band gap in r²SCAN+rVV10 itself, by our DFT code in the ground state: 1.45 eV, direct, at Γ."]}, "run_times": {"this_calculation": ["VASP, LAK ground state and band-edge search (72 atoms, 2×2×2 k-mesh): 83 min on 60 vCPUs (AMD EPYC)."]}}